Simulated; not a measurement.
{"formula": "V6Ga2N", "space_group": "I4/mmm", "property": "electric field gradients and quadrupole couplings", "method": {"name": "r²SCAN", "program": "dft", "known_error": "In our tests on 74 crystals, none a known magnet or with a U, 83 quadrupole couplings lay typically 10% from the measured ones, but small ones can be far off, and in four salts with nearly degenerate d orbitals Fe's Mössbauer splittings were mostly 1.6 to 3 times too large."}, "notes": ["The gradients are for atoms at rest. Vzz is the tensor's principal value of largest size. A coupling is the size of eQVzz/h, for the isotope's tabulated quadrupole moment Q (Stone, IAEA, INDC(NDS)-0833, 2021). A site's number counts its element's sites in the structure's order.", "The gradients are those of the magnetic state, whose order, uneven filling of the orbitals or slight distortion can give a site a gradient or an asymmetry that the structure's symmetry forbids. Where it makes a site's atoms differ, the largest is given. An NQR line leaves out the hyperfine field of that order, which would split it.", "The remaining notes are on the crystal's structure and ground state.", "r²SCAN can give a metal moments that are too large, or that the real one lacks, and can choose the wrong order."], "caution": "Some of these results are doubtful; see the notes after them.", "structure": {"cell": {"a": 5.797, "c": 6.813}, "sites": [["V", "4e", 0, 0, 0.2848], ["V", "8h", 0.2485, 0.2485, 0], ["Ga", "4d", 0, 0.5, 0.25], ["N", "2a", 0, 0, 0]], "relaxed_in": "r²SCAN", "starting_structure": "a calculated one, made by putting other elements into a structure from the Materials Project or the Crystallography Open Database and relaxing it with the learned potential PET-OMat"}, "values": {"sites": {"V1": {"Vzz_1e21_V_per_m2": -7.43, "asymmetry": 0.0, "isotope": "51V", "quadrupole_coupling_size_MHz": 9.35, "highest_NQR_line_MHz": 2.0}, "V2": {"Vzz_1e21_V_per_m2": -6.3, "asymmetry": 0.54, "isotope": "51V", "quadrupole_coupling_size_MHz": 7.92, "highest_NQR_line_MHz": 1.64}, "Ga": {"Vzz_1e21_V_per_m2": 0.67, "asymmetry": 0.0, "Vzz_axis": "along c", "isotope": "69Ga", "quadrupole_coupling_size_MHz": 2.76, "highest_NQR_line_MHz": 1.38}, "N": {"Vzz_1e21_V_per_m2": -1.91, "asymmetry": 0.0, "isotope": "14N", "quadrupole_coupling_size_MHz": 0.943, "highest_NQR_line_MHz": 0.708}}}, "ground_state": {"method": "r²SCAN", "program": "dft", "energy_above_hull_meV_per_atom": 12, "magnetic_order": "antiferromagnetic"}, "notes_on_the_results": {"notes": ["By Löwdin's projections, Ga's p orbital along the axis of Vzz holds 0.89 electrons, and the two across it 0.96 each on average. These counts move charge from anions to cations, so they compare only between sites with like neighbours, and to about 0.03 electron. In our tests an imbalance of under 0.2 electron followed the gradient poorly.", "At V1, V2 and N, a coarser mesh of k-points may change the gradient by up to a quarter, or by 0.04 × 10²¹ V/m² where it is small."]}, "run_times": {"this_property": ["r²SCAN single point with electric field gradients, 2 runs (18 atoms, spin-polarised): 45 s (360 k-points) and 79 s (810 k-points) on 16 vCPUs (AMD EPYC).", "r²SCAN single point (18 atoms, 360 k-points, spin-polarised): 51 s on 16 vCPUs (AMD EPYC).", "Together these used 47 vCPU-minutes."]}}